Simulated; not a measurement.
{"formula": "Zn2TeSe", "space_group": "R3m", "property": "Pockels effect", "method": {"name": "r²SCAN perturbation theory for χ⁽²⁾, the Raman tensors and the Born charges, and r²SCAN+rVV10 finite displacements for the vibrations at Γ, in a clamped cell at 0 K and at low optical frequency", "program": "The DFT code, with our own scripts for combining those by Veithen, Gonze and Ghosez's formula", "known_error": "In our tests on three crystals whose gaps in r²SCAN are under 1.5 eV, CdSe's r was 0.9 times the measured one, GaAs's 1.4 times, and CuCl's had the wrong sign."}, "notes": ["r is in Voigt's notation, with x along a and z along c. Symmetry gives the entries that aren't listed, and all change sign in the inverted crystal.", "Each largest value is over all polarisations of the light and directions of the field. The field's sense, which isn't given, is the one that makes r positive, and its parts' signs follow that.", "A field E changes the refractive index n by −n³rE/2.", "The values leave out spin–orbit coupling.", "The remaining notes are on the crystal's structure and ground state.", "Without spin–orbit coupling, a narrow gap in r²SCAN+rVV10 of a compound of Sb, Te, Hg or Tl can be too wide as well as too narrow.", "With spin–orbit coupling a gap in r²SCAN+rVV10 is usually too narrow, so it needn't be nearer the real one than the gap without."], "caution": "The crystal's structure or ground state is in some doubt; see the notes after the results.", "values": {"largest_r_pm_per_V": 3.75, "largest_n3r_pm_per_V": 72.8, "largest_n3r_over_the_permittivity_along_the_field_pm_per_V": 7.31, "of_the_largest_r": {"light_polarised": "along c", "field": "along c", "electrons_part_pm_per_V": 3.99, "ions_part_pm_per_V": -0.25, "clamped_permittivity_along_the_field": 9.97, "vibrations_that_give_most": [{"frequency_cm-1": 180, "part_pm_per_V": -0.47, "kinetic_energy": "67% on Zn and 33% on Te"}, {"frequency_cm-1": 214, "part_pm_per_V": 0.25, "kinetic_energy": "55% on Zn and 45% on Se"}]}, "r_pm_per_V": {"r33": -3.75, "r22": 2.34, "r13": 1.54, "r51": 1.51}, "electrons_parts_pm_per_V": {"r33": -3.99, "r22": 2.2, "r13": 1.41, "r51": 1.41}, "ions_parts_pm_per_V": {"r33": 0.25, "r22": 0.14, "r13": 0.13, "r51": 0.1}, "refractive_indices_for_light_polarised": {"across c": 2.686, "along c": 2.689}}, "structure": {"cell": {"a": 4.151, "c": 20.311}, "sites": [["Zn", "3a", 0, 0, 0], ["Zn", "3a", 0, 0, 0.4894], ["Te", "3a", 0, 0, 0.6189], ["Se", "3a", 0, 0, 0.1201]], "relaxed_in": "r²SCAN+rVV10", "starting_structure": "a calculated one from the Materials Project"}, "ground_state": {"method": "r²SCAN+rVV10", "program": "dft", "energy_above_hull_meV_per_atom": 31, "magnetic_order": "none"}, "notes_on_the_results": {"notes": ["The electrons' response keeps r²SCAN's own gap, which is about 1.1 eV on its k-mesh, though a mesh can miss the band edges. The cell is clamped, as above its acoustic resonances, so the part that a piezoelectric strain adds is left out.", "The product n³r is largest for about the same light and field as r.", "The ratio of n³r to the clamped permittivity along the field is largest for about the same light and field as r.", "The remaining notes are on the crystal's structure and ground state.", "Another structure of this formula, one from Alexandria in space group I-42d, lies 17 meV per atom below the crystal."]}, "run_times": {"this_property": ["r²SCAN DFPT Raman tensors and χ⁽²⁾ with their ground state (4 atoms, 6×6×6 k-mesh, 13×13×13 k-mesh for the density and further k-points of its own for the field's response): 6.6 min on 16 vCPUs (AMD EPYC).", "r²SCAN+rVV10 finite-difference Γ-point phonons with their ground state (4 atoms, 256 k-points): 34 s on 4 vCPUs (AMD EPYC 9R45).", "r²SCAN DFPT permittivity and Born charges with their ground state (4 atoms, 256 k-points, 864-point k-mesh for the density and further k-points of its own for the field's response): 63 s on 4 vCPUs (AMD EPYC).", "Together these used 1.9 vCPU-hours."]}}